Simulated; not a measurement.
{"formula": "Mg2Co", "space_group": "I4/mcm", "property": "Bader charges", "method": {"name": "r²SCAN, with Bader's analysis of the density", "program": "our DFT code", "known_error": "In our tests on over 100 crystals, our DFT code's and VASP's mean charges of an element differed by 0.01 e in the median, and by about 0.3 e at most, in perchlorates, where our DFT code's match a calculation with all the electrons."}, "notes": ["A Bader charge is not an oxidation state: in a salt it's usually smaller, and in an alloy it also counts how the atoms share the space.", "Our own script averages the atoms' charges, and gives any maximum of the density on a bond between two like atoms of a non-metal or metalloid to those atoms.", "Electrons between the atoms, as in an electride, count as an atom's unless the density has a maximum there.", "The remaining notes are on the crystal's structure and ground state.", "r²SCAN puts the magnetic metals Cr, Fe and Co too low in energy beside many of their compounds, so one that has been made can seem unstable, most of all where that element is among its competing phases.", "r²SCAN can give a metal moments that are too large, or that the real one lacks, and can choose the wrong order."], "caution": "The crystal's structure or ground state is in some doubt; see the notes after the results.", "structure": {"cell": {"a": 6.457, "c": 4.957}, "sites": [["Mg", "8h", 0.1713, 0.6713, 0], ["Co", "4a", 0, 0, 0.25]], "relaxed_in": "r²SCAN", "starting_structure": "a calculated one from the Alexandria database"}, "values": {"mean_charges_e": {"Mg": 1.35, "Co": -2.71}, "mean_basin_volumes_Å3": {"Mg": 8.4, "Co": 34.8}}, "ground_state": {"method": "r²SCAN", "program": "our DFT code", "energy_above_hull_meV_per_atom": 104, "magnetic_order": "ferromagnetic"}, "notes_on_the_results": {"notes": ["The remaining notes are on the crystal's structure and ground state.", "Another structure of this formula, one built by analogy with a form of Mg₂Ni, in space group P6_222, lies 17 meV per atom below the crystal."]}, "run_times": {"this_property": ["Our DFT code, r²SCAN single point with Bader charges (6 atoms, 1,280 k-points, spin-polarised): 1.7 min on 4 vCPUs (Intel Xeon)."]}}